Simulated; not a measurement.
{"formula": "RhAsS", "space_group": "Pca2_1", "property": "Raman spectrum", "method": {"name": "harmonic modes at Γ, from force constants, Born charges and Raman tensors by perturbation theory in r²SCAN, with Placzek's formula for a powder's areas at 532 nm and 300 K, off resonance", "program": "The DFT code, with our own scripts for the modes, their symmetries and their areas", "known_error": "In our tests on 40 insulators, half of 110 measured Raman lines were met within 1.4%, and nine in ten within 7%; the line of largest area was the one that is measured strongest in 8 of 10 crystals (whose spectra we took from memory), and no efficiency was set against a measured one."}, "notes": ["Strongest means of largest area. Widths aren't calculated, and a narrow line may stand taller.", "Only a few kinds of bond are examined in naming a mode's motion, so it may also stretch others.", "Polar modes are given at their transverse frequencies, with only the Raman area that is scattered within about 15 cm⁻¹ of those. Their longitudinal and oblique waves scatter at other frequencies, and are left out of the lines, the total and the shares.", "Stability away from Γ wasn't calculated.", "The remaining notes are on the crystal's structure and ground state.", "The gap in r²SCAN is typically 20 to 30% too narrow, by our tests."], "caution": "Some of these results are doubtful; see the notes after them.", "structure": {"cell": {"a": 5.808, "b": 5.818, "c": 5.8}, "sites": [["Rh", "4a", 0.0001, 0.2469, 0], ["As", "4a", 0.1145, 0.6339, 0.1146], ["S", "4a", 0.1133, 0.1366, 0.3875]], "relaxed_in": "r²SCAN", "starting_structure": "a calculated one from the Open Quantum Materials Database"}, "values": {"lines_allowed_by_symmetry": 33, "strongest_line_cm-1": 213, "strongest_line_percent_of_area": 32, "strongest_line_efficiency_1e-9_per_cm_per_sr": 3100, "total_efficiency_1e-9_per_cm_per_sr": 9700, "lines": [{"frequency_cm-1": 146, "symmetry": "A2", "area_percent_of_strongest": "<1", "kinetic_energy_and_motion": "Rh 50%, As 40%"}, {"frequency_cm-1": 146, "symmetry": "A1", "area_percent_of_strongest": 19, "kinetic_energy_and_motion": "Rh 52%, As 39%"}, {"frequency_cm-1": 146, "symmetry": "B2", "area_percent_of_strongest": 6, "kinetic_energy_and_motion": "Rh 52%, As 40%"}, {"frequency_cm-1": 149, "symmetry": "B1", "area_percent_of_strongest": 3, "kinetic_energy_and_motion": "Rh 53%, As 37%"}, {"frequency_cm-1": 161, "symmetry": "A2", "area_percent_of_strongest": 13, "kinetic_energy_and_motion": "Rh 60%, As 35%"}, {"frequency_cm-1": 163, "symmetry": "A2", "area_percent_of_strongest": "<1", "kinetic_energy_and_motion": "Rh 62%, As 31%"}, {"frequency_cm-1": 210, "symmetry": "B1", "area_percent_of_strongest": 4, "kinetic_energy_and_motion": "Rh 91%"}, {"frequency_cm-1": 211, "symmetry": "B2", "area_percent_of_strongest": 5, "kinetic_energy_and_motion": "Rh 92%"}, {"frequency_cm-1": 213, "symmetry": "A1", "area_percent_of_strongest": 100, "kinetic_energy_and_motion": "Rh 89%"}, {"frequency_cm-1": 221, "symmetry": "A1", "area_percent_of_strongest": 13, "kinetic_energy_and_motion": "As 76%, Rh 21%"}, {"frequency_cm-1": 225, "symmetry": "A2", "area_percent_of_strongest": "<1", "kinetic_energy_and_motion": "Rh 48%, As 48%"}, {"frequency_cm-1": 227, "symmetry": "B2", "area_percent_of_strongest": "<1", "kinetic_energy_and_motion": "As 76%, Rh 19%"}, {"frequency_cm-1": 231, "symmetry": "B1", "area_percent_of_strongest": "<1", "kinetic_energy_and_motion": "As 69%, Rh 25%"}, {"frequency_cm-1": 246, "symmetry": "A1", "area_percent_of_strongest": 33, "kinetic_energy_and_motion": "As 65%, Rh 28%"}, {"frequency_cm-1": 250, "symmetry": "B2", "area_percent_of_strongest": "<1", "kinetic_energy_and_motion": "As 66%, Rh 32%"}, {"frequency_cm-1": 254, "symmetry": "A1", "area_percent_of_strongest": 10, "kinetic_energy_and_motion": "As 61%, Rh 22%, S 17%"}, {"frequency_cm-1": 255, "symmetry": "B1", "area_percent_of_strongest": 4, "kinetic_energy_and_motion": "As 66%, Rh 23%"}, {"frequency_cm-1": 257, "symmetry": "A2", "area_percent_of_strongest": 1, "kinetic_energy_and_motion": "As 65%, Rh 30%"}, {"frequency_cm-1": 272, "symmetry": "B1", "area_percent_of_strongest": 3, "kinetic_energy_and_motion": "As 69%, Rh 27%"}, {"frequency_cm-1": 278, "symmetry": "A2", "area_percent_of_strongest": "<1", "kinetic_energy_and_motion": "As 65%, Rh 34%"}, {"frequency_cm-1": 294, "symmetry": "B2", "area_percent_of_strongest": "<1", "kinetic_energy_and_motion": "As 63%, Rh 34%"}, {"frequency_cm-1": 310, "symmetry": "A1", "area_percent_of_strongest": 13, "kinetic_energy_and_motion": "S 92%; stretches Rh–S"}, {"frequency_cm-1": 314, "symmetry": "B2", "area_percent_of_strongest": 9, "kinetic_energy_and_motion": "S 92%; stretches Rh–S"}, {"frequency_cm-1": 319, "symmetry": "A2", "area_percent_of_strongest": 3, "kinetic_energy_and_motion": "S 89%; stretches Rh–S"}, {"frequency_cm-1": 325, "symmetry": "A1", "area_percent_of_strongest": 5, "kinetic_energy_and_motion": "S 68%, Rh 29%; stretches Rh–S"}, {"frequency_cm-1": 327, "symmetry": "B1", "area_percent_of_strongest": 5, "kinetic_energy_and_motion": "S 78%, Rh 19%; stretches Rh–S"}, {"frequency_cm-1": 335, "symmetry": "A2", "area_percent_of_strongest": 20, "kinetic_energy_and_motion": "S 92%; stretches Rh–S"}, {"frequency_cm-1": 339, "symmetry": "B1", "area_percent_of_strongest": 19, "kinetic_energy_and_motion": "S 86%; stretches Rh–S"}, {"frequency_cm-1": 340, "symmetry": "B2", "area_percent_of_strongest": 14, "kinetic_energy_and_motion": "S 87%; stretches Rh–S"}, {"frequency_cm-1": 367, "symmetry": "A1", "area_percent_of_strongest": 8, "kinetic_energy_and_motion": "S 88%; stretches As–S"}, {"frequency_cm-1": 385, "symmetry": "A2", "area_percent_of_strongest": "<1", "kinetic_energy_and_motion": "S 86%; stretches As–S"}, {"frequency_cm-1": 385, "symmetry": "B2", "area_percent_of_strongest": 2, "kinetic_energy_and_motion": "S 86%; stretches As–S"}, {"frequency_cm-1": 386, "symmetry": "B1", "area_percent_of_strongest": "<1", "kinetic_energy_and_motion": "S 88%; stretches As–S"}], "optical_modes_by_where_symmetry_allows_them": {"Raman": "9A2", "Raman and infrared": "8A1 + 8B1 + 8B2"}, "mean_electronic_permittivity": 16.33}, "ground_state": {"method": "r²SCAN", "program": "dft", "energy_above_hull_meV_per_atom": 0, "magnetic_order": "none"}, "notes_on_the_results": {"notes": ["In the vibration at 213 cm⁻¹, with the largest move of an atom taken as 0.1 Å, the first-order changes of length include +0.02 Å for As–S (2.29 Å long), +0.03 to +0.10 Å for Rh–S (2.42 to 2.43 Å long) and −0.10 to −0.03 Å for Rh–As (2.43 to 2.44 Å long).", "With a least direct gap of only 1.76 eV in r²SCAN, the Raman strengths are rough, and in our test a gap of 1.2 eV gave ZnO the wrong strongest line. They grow fast as a gap narrows, so any error in the gap shows in them, and a laser of 2.33 eV that is near the real gap, or above it, gives other strengths, by resonance."]}, "run_times": {"this_property": ["r²SCAN DFPT Γ-point phonons, permittivity and Born charges with their ground state (12 atoms, 96 k-points, further k-points of its own for the field's response): 69 s on 16 vCPUs (AMD EPYC).", "r²SCAN DFPT Raman tensors and χ⁽²⁾ with their ground state (12 atoms, 4×4×4 k-mesh, 7×7×7 k-mesh for the density and further k-points of its own for the field's response): 3.2 min on 16 vCPUs (AMD EPYC).", "Together these used 69 vCPU-minutes."]}}